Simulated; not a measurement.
{"formula": "Ca2ZnN2", "space_group": "I4/mmm", "property": "large polarons", "method": {"name": "r²SCAN, by Fröhlich's model and Feynman's solution of it, from the band masses, the Born charges and the vibrations at Γ", "program": "dft", "known_error": "In our tests on six simple semiconductors and halides, the electrons' coupling lay within 20% of the value that follows from measurements in five (listed by Devreese, arXiv:cond-mat/0004497) and was half of it in CuCl (whose measured phonon we took from memory), and holes, edges of d or f bands and compounds of Pb, Bi or Po weren't tested."}, "notes": ["Masses are in electron masses, at the polar phonons' energy from each band edge, and α is the Fröhlich coupling. The model leaves out short-range forces, which can trap a carrier whatever its α.", "Here k is in the reciprocal vectors of the cell that is given."], "caution": "Some of these results are doubtful; see the notes after them.", "values": {"electron_frohlich_coupling": 2.06, "electron_polaron_binding_meV": 124, "electron_polaron_mass_m_e": null, "hole_frohlich_coupling": 1.66, "hole_polaron_binding_meV": 98, "hole_polaron_mass_m_e": 1.6, "mean_longitudinal_polar_phonon_meV": 57}, "structure": {"cell": {"a": 3.572, "c": 12.503}, "sites": [["Ca", "4e", 0, 0, 0.3369], ["Zn", "2a", 0, 0, 0], ["N", "4e", 0, 0, 0.1456]], "relaxed_in": "r²SCAN", "starting_structure": "a measured one from the Crystallography Open Database"}, "ground_state": {"method": "r²SCAN", "program": "dft", "energy_above_hull_meV_per_atom": 0, "magnetic_order": "none"}, "notes_on_the_results": {"notes": ["ε∞ is 5.73 and ε₀ is 14.0, and 1/ε∞ − 1/ε₀, as a mean over directions, is 0.105. The longitudinal polar modes that screen most lie between 43 and 94 meV.", "Electrons, at a point near k = (0.51, 0, 0.01): the conductivity mass is 1.2, and α uses ⟨√m⟩² = 1.9. Summed over the polar modes, α is 2.06, and with a mean phonon of 59 meV the length √(ħ/2mω) is 5.9 Å. That is only a few atomic spacings, so the model's values are rough, and the carrier may well trap itself and hop. The polaron is bound by 124 meV, and its mass is 2.3. With the band's anisotropy, the coupling adds to the polaron's mass, to first order, as α = 3.09 would in a round band. By direction and band, the masses run from about 0.59 to 45 or more, so one mass stands for them only roughly. The band is no ellipsoid, and by a rough estimate its warping could change the polaron's mass by over a fifth. So the polaron's mass counts as no value.", "Holes, at the zone-boundary point k = (0, 0, 1): the conductivity mass is 1.1, and α uses ⟨√m⟩² = 1.1, over 2 bands. Summed over the polar modes, α is 1.66, and with a mean phonon of 58 meV the length √(ħ/2mω) is 7.8 Å. The polaron is bound by 97.8 meV, and its mass is 1.6. With the band's anisotropy, the coupling adds to the polaron's mass, to first order, as α = 1.98 would in a round band. The bands' mixing, which is left out, would make the polaron heavier. By direction and band, the masses run from about 0.39 to 4.5 or more, so one mass stands for them only roughly.", "Each band within 0.12 eV of an edge is calculated out to 0.4 Å⁻¹ from it, and interpolated smoothly between the calculated directions. The conductivity mass is from the carriers' mean squared speed in those bands, by Boltzmann's weights. Their kT is set to two fifths of the phonons' energy, so that a parabolic band's current would be carried at that energy.", "For the coupling and the range of masses, a band is taken as a parabola in each direction, which understates α and the polaron's mass where it flattens further out. Where it doesn't reach the phonons' energy, the parabola is fitted where it comes nearest to that, and is rough. In the coupling, a split-off band counts by its Boltzmann factor at 300 K, or is left out if it's over 0.04 eV away and flat in some direction. A polaron's mass is the conductivity mass times the factor that Feynman's whole solution gives for the ellipsoid that best fits its band.", "With so narrow a calculated gap, ε∞ and a light band's mass can be far off, and the polarons' values with them.", "The remaining notes are on the crystal's structure and ground state.", "At its size, the gap in r²SCAN is typically 20 to 40% too narrow, by our tests, and can be under half the real one."]}, "run_times": {"this_property": ["r²SCAN DFPT Γ-point phonons, permittivity and Born charges with their ground state (5 atoms, 288 k-points, 1,152-point k-mesh for the field's response in a reduced basis): 98 s on 16 vCPUs (AMD EPYC).", "r²SCAN single point with band energies, 5 runs (5 atoms, 147 k-points): from 2 s (bands at 49 k-points) to 5 s (bands at 197 k-points) on 4 vCPUs, summing to 15 s.", "Together these used 27 vCPU-minutes."]}}